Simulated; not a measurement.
{"material": "amorphous Zn₀.₈La₀.₂O₁.₁ on GaN", "family": "amorphous insulators on GaN and silicon carbide", "design": {"channel": "GaN", "host": "Zn", "guest": "La", "share": 0.2, "nitrogen": 0}, "what": "one periodic stack of amorphous Zn₀.₈La₀.₂O₁.₁ and GaN(0001), with two interfaces", "formula": "Ga120La12Zn48H18N120O75", "method": "Quenched from the melt with the learned potential PET-MAD, and partly relaxed in r²SCAN with the channel's inner planes held. The barriers use this stack's line-up, HSE06 edges for the channel, and dielectric-dependent PBE0 edges for the vibrating glass. The channel is two mirrored halves, whose backs are capped with hydrogen and face each other across a gap.", "check_against_measurements": {"summary": "Barriers for holes were compared with 18 photoemission values from three groups, mostly of simple oxides on GaN. A change of insulator within one group's values was 0.63 eV off, against 1.03 eV for predicting no change, but among the metal oxides alone it was hardly better than predicting no change. Barriers for electrons failed the same check (1.6 eV off, no better than no change), and oxynitrides, the interface's own dipole and the other properties are unchecked.", "properties": {"barrier for holes": {"bar": "missed, with an error in a change of 0.63 eV, where 0.5 was allowed and predicting no change gives 1.03", "least_change_taken_as_resolved": "0.65 eV"}}, "failed": {"barrier for electrons": "an error in a change of 1.63 eV, against a bar of 0.50 and 1.60 for predicting no change"}}, "known_limit": "Against 12 measured cases on GaN and SiC, ten of this method's conduction edges were within about 0.8 eV, as often high as low. MgO's was about 3 eV too low, and that of an oxide of Al and Ti 1.5 eV too high. So a change in the barrier for electrons between insulators was no better than predicting none.", "caveats": ["By our own rule, a cell is partly crystallised if its cations' strongest Bragg peak is over half a perfect crystal's. Glassy ones have 0.15 to 0.4 of it, and some lie between.", "The hybrid's gaps of these glasses can miss those of real films by about 2 eV either way. Silica's is 9.9 eV against a measured 8.9 (Afanas'ev and Stesmans, 2000), and MgO's barriers on GaN are 2.3 eV for holes and 0.1 for electrons, against a measured 1.2 and 2.8 (Supardan and colleagues, 2019)."], "against_photoemission": "This very pair wasn't compared. In the check's ZnO on GaN, the barrier for holes is 0.71 eV below one group's measured value. This design may miss by another amount.", "quench_ps": 14.4, "partly_crystallised": false, "strongest_bragg_peak_of_the_cations": 0.289, "barriers_ev": {"electrons": -0.024, "holes": 0.507}, "r2scan_gap_at_one_k_point_ev": 1.962, "largest_force_left_ev_angstrom": 0.152, "structure_from_learned_potential": {"lattice_angstrom": [[9.567, 5.524, 0.0], [-9.567, 5.524, 0.0], [0.0, 0.0, 47.874]], "sites_fractional": [["Ga", 0.9986, 0.4978, 0.5861], ["Ga", 0.1642, 0.8308, 0.5837], ["Ga", 0.0005, 0.9974, 0.5862], ["Ga", 0.1641, 0.3323, 0.5854], ["Ga", 0.331, 0.6657, 0.5862], ["Ga", 0.3321, 0.1657, 0.5839], ["Ga", 0.5009, 0.4978, 0.5859], ["Ga", 0.6672, 0.832, 0.5861], ["Ga", 0.4971, 0.9952, 0.5849], ["Ga", 0.6652, 0.3286, 0.5864], ["Ga", 0.8347, 0.6693, 0.586], ["Ga", 0.8333, 0.164, 0.5853], ["N", 0.1647, 0.6634, 0.5722], ["N", 0.3327, 0.9987, 0.5719], ["N", 0.1648, 0.165, 0.5723], ["N", 0.3343, 0.4991, 0.5733], ["N", 0.5, 0.8305, 0.5725], ["N", 0.5016, 0.3325, 0.5727], ["N", 0.6657, 0.6651, 0.573], ["N", 0.8338, 0.9973, 0.5728], ["N", 0.6652, 0.1638, 0.5728], ["N", 0.83, 0.498, 0.5734], ["N", 0.9984, 0.8326, 0.5717], ["N", 0.9978, 0.3319, 0.5723], ["Ga", 0.1665, 0.6657, 0.5316], ["Ga", 0.3334, 0.9998, 0.5312], ["Ga", 0.1658, 0.1662, 0.5316], ["Ga", 0.3337, 0.4999, 0.5321], ["Ga", 0.5, 0.8326, 0.5318], ["Ga", 0.5008, 0.3336, 0.5316], ["Ga", 0.6666, 0.6666, 0.5319], ["Ga", 0.8336, 0.9995, 0.5319], ["Ga", 0.6667, 0.1666, 0.5318], ["Ga", 0.833, 0.5, 0.5322], ["Ga", 0.9995, 0.8334, 0.5313], ["Ga", 0.9998, 0.3335, 0.5317], ["N", 0.0, 0.5, 0.5184], ["N", 0.1667, 0.8333, 0.5184], ["N", 0.0, 0.0, 0.5184], ["N", 0.1667, 0.3333, 0.5184], ["N", 0.3333, 0.6667, 0.5184], ["N", 0.3333, 0.1667, 0.5184], ["N", 0.5, 0.5, 0.5184], ["N", 0.6667, 0.8333, 0.5184], ["N", 0.5, 0.0, 0.5184], ["N", 0.6667, 0.3333, 0.5184], ["N", 0.8333, 0.6667, 0.5184], ["N", 0.8333, 0.1667, 0.5184], ["Ga", 0.0, 0.5, 0.4776], ["Ga", 0.1667, 0.8333, 0.4776], ["Ga", 0.0, 0.0, 0.4776], ["Ga", 0.1667, 0.3333, 0.4776], ["Ga", 0.3333, 0.6667, 0.4776], ["Ga", 0.3333, 0.1667, 0.4776], ["Ga", 0.5, 0.5, 0.4776], ["Ga", 0.6667, 0.8333, 0.4776], ["Ga", 0.5, 0.0, 0.4776], ["Ga", 0.6667, 0.3333, 0.4776], ["Ga", 0.8333, 0.6667, 0.4776], ["Ga", 0.8333, 0.1667, 0.4776], ["N", 0.1667, 0.6667, 0.4642], ["N", 0.3333, 1.0, 0.4642], ["N", 0.1667, 0.1667, 0.4642], ["N", 0.3333, 0.5, 0.4642], ["N", 0.5, 0.8333, 0.4642], ["N", 0.5, 0.3333, 0.4642], ["N", 0.6667, 0.6667, 0.4642], ["N", 0.8333, 1.0, 0.4642], ["N", 0.6667, 0.1667, 0.4642], ["N", 0.8333, 0.5, 0.4642], ["N", 0.0, 0.8333, 0.4642], ["N", 1.0, 0.3333, 0.4642], ["Ga", 0.1667, 0.6667, 0.4233], ["Ga", 0.3333, 1.0, 0.4233], ["Ga", 0.1667, 0.1667, 0.4233], ["Ga", 0.3333, 0.5, 0.4233], ["Ga", 0.5, 0.8333, 0.4233], ["Ga", 0.5, 0.3333, 0.4233], ["Ga", 0.6667, 0.6667, 0.4233], ["Ga", 0.8333, 1.0, 0.4233], ["Ga", 0.6667, 0.1667, 0.4233], ["Ga", 0.8333, 0.5, 0.4233], ["Ga", 0.0, 0.8333, 0.4233], ["Ga", 1.0, 0.3333, 0.4233], ["N", 0.0, 0.5, 0.4099], ["N", 0.1667, 0.8333, 0.4099], ["N", 0.0, 0.0, 0.4099], ["N", 0.1667, 0.3333, 0.4099], ["N", 0.3333, 0.6667, 0.4099], ["N", 0.3333, 0.1667, 0.4099], ["N", 0.5, 0.5, 0.4099], ["N", 0.6667, 0.8333, 0.4099], ["N", 0.5, 0.0, 0.4099], ["N", 0.6667, 0.3333, 0.4099], ["N", 0.8333, 0.6667, 0.4099], ["N", 0.8333, 0.1667, 0.4099], ["Ga", 0.0, 0.5, 0.3691], ["Ga", 0.1667, 0.8333, 0.3691], ["Ga", 0.0, 0.0, 0.3691], ["Ga", 0.1667, 0.3333, 0.3691], ["Ga", 0.3333, 0.6667, 0.3691], ["Ga", 0.3333, 0.1667, 0.3691], ["Ga", 0.5, 0.5, 0.3691], ["Ga", 0.6667, 0.8333, 0.3691], ["Ga", 0.5, 0.0, 0.3691], ["Ga", 0.6667, 0.3333, 0.3691], ["Ga", 0.8333, 0.6667, 0.3691], ["Ga", 0.8333, 0.1667, 0.3691], ["N", 0.1667, 0.6667, 0.3557], ["N", 0.3333, 1.0, 0.3557], ["N", 0.1667, 0.1667, 0.3557], ["N", 0.3333, 0.5, 0.3557], ["N", 0.5, 0.8333, 0.3557], ["N", 0.5, 0.3333, 0.3557], ["N", 0.6667, 0.6667, 0.3557], ["N", 0.8333, 1.0, 0.3557], ["N", 0.6667, 0.1667, 0.3557], ["N", 0.8333, 0.5, 0.3557], ["N", 0.0, 0.8333, 0.3557], ["N", 1.0, 0.3333, 0.3557], ["H", 0.3333, 1.0, 0.3344], ["H", 0.1667, 0.1667, 0.3344], ["H", 0.3333, 0.5, 0.3344], ["H", 0.5, 0.8333, 0.3344], ["H", 0.6667, 0.6667, 0.3344], ["H", 0.6667, 0.1667, 0.3344], ["H", 0.8333, 0.5, 0.3344], ["H", 0.0, 0.8333, 0.3344], ["H", 1.0, 0.3333, 0.3344], ["Ga", 0.0036, 0.5041, 0.0006], ["Ga", 0.167, 0.8351, 0.9982], ["Ga", 0.0034, 0.002, 0.9991], ["Ga", 0.1691, 0.3332, 0.9983], ["Ga", 0.3375, 0.6715, 0.0004], ["Ga", 0.335, 0.1683, 0.998], ["Ga", 0.4961, 0.5024, 0.0026], ["Ga", 0.6715, 0.837, 0.9986], ["Ga", 0.5027, 0.0014, 0.001], ["Ga", 0.6724, 0.3348, 0.0032], ["Ga", 0.8353, 0.6687, 0.002], ["Ga", 0.8375, 0.1685, 0.9992], ["N", 0.17, 0.6716, 0.0133], ["N", 0.3347, 0.0023, 0.0124], ["N", 0.1706, 0.1691, 0.0124], ["N", 0.3294, 0.5011, 0.0141], ["N", 0.5052, 0.8355, 0.0132], ["N", 0.5018, 0.3342, 0.0134], ["N", 0.6677, 0.6696, 0.0135], ["N", 0.8359, 0.0013, 0.0128], ["N", 0.6702, 0.1669, 0.014], ["N", 0.8376, 0.5031, 0.0143], ["N", 0.002, 0.8354, 0.0135], ["N", 0.0031, 0.3354, 0.0127], ["Ga", 0.1674, 0.6679, 0.054], ["Ga", 0.333, 0.0003, 0.0536], ["Ga", 0.1674, 0.1672, 0.0535], ["Ga", 0.3317, 0.4998, 0.0545], ["Ga", 0.5011, 0.8334, 0.0541], ["Ga", 0.4993, 0.3325, 0.0544], ["Ga", 0.667, 0.6678, 0.0544], ["Ga", 0.8337, 1.0, 0.0537], ["Ga", 0.6675, 0.1661, 0.0546], ["Ga", 0.8346, 0.5008, 0.055], ["Ga", 0.0011, 0.8343, 0.0541], ["Ga", 0.0007, 0.3334, 0.0537], ["N", 0.0, 0.5, 0.0676], ["N", 0.1667, 0.8333, 0.0676], ["N", 0.0, 0.0, 0.0676], ["N", 0.1667, 0.3333, 0.0676], ["N", 0.3333, 0.6667, 0.0676], ["N", 0.3333, 0.1667, 0.0676], ["N", 0.5, 0.5, 0.0676], ["N", 0.6667, 0.8333, 0.0676], ["N", 0.5, 0.0, 0.0676], ["N", 0.6667, 0.3333, 0.0676], ["N", 0.8333, 0.6667, 0.0676], ["N", 0.8333, 0.1667, 0.0676], ["Ga", 0.0, 0.5, 0.1085], ["Ga", 0.1667, 0.8333, 0.1085], ["Ga", 0.0, 0.0, 0.1085], ["Ga", 0.1667, 0.3333, 0.1085], ["Ga", 0.3333, 0.6667, 0.1085], ["Ga", 0.3333, 0.1667, 0.1085], ["Ga", 0.5, 0.5, 0.1085], ["Ga", 0.6667, 0.8333, 0.1085], ["Ga", 0.5, 0.0, 0.1085], ["Ga", 0.6667, 0.3333, 0.1085], ["Ga", 0.8333, 0.6667, 0.1085], ["Ga", 0.8333, 0.1667, 0.1085], ["N", 0.1667, 0.6667, 0.1219], ["N", 0.3333, 1.0, 0.1219], ["N", 0.1667, 0.1667, 0.1219], ["N", 0.3333, 0.5, 0.1219], ["N", 0.5, 0.8333, 0.1219], ["N", 0.5, 0.3333, 0.1219], ["N", 0.6667, 0.6667, 0.1219], ["N", 0.8333, 1.0, 0.1219], ["N", 0.6667, 0.1667, 0.1219], ["N", 0.8333, 0.5, 0.1219], ["N", 0.0, 0.8333, 0.1219], ["N", 1.0, 0.3333, 0.1219], ["Ga", 0.1667, 0.6667, 0.1627], ["Ga", 0.3333, 1.0, 0.1627], ["Ga", 0.1667, 0.1667, 0.1627], ["Ga", 0.3333, 0.5, 0.1627], ["Ga", 0.5, 0.8333, 0.1627], ["Ga", 0.5, 0.3333, 0.1627], ["Ga", 0.6667, 0.6667, 0.1627], ["Ga", 0.8333, 1.0, 0.1627], ["Ga", 0.6667, 0.1667, 0.1627], ["Ga", 0.8333, 0.5, 0.1627], ["Ga", 0.0, 0.8333, 0.1627], ["Ga", 1.0, 0.3333, 0.1627], ["N", 0.0, 0.5, 0.1761], ["N", 0.1667, 0.8333, 0.1761], ["N", 0.0, 0.0, 0.1761], ["N", 0.1667, 0.3333, 0.1761], ["N", 0.3333, 0.6667, 0.1761], ["N", 0.3333, 0.1667, 0.1761], ["N", 0.5, 0.5, 0.1761], ["N", 0.6667, 0.8333, 0.1761], ["N", 0.5, 0.0, 0.1761], ["N", 0.6667, 0.3333, 0.1761], ["N", 0.8333, 0.6667, 0.1761], ["N", 0.8333, 0.1667, 0.1761], ["Ga", 0.0, 0.5, 0.217], ["Ga", 0.1667, 0.8333, 0.217], ["Ga", 0.0, 0.0, 0.217], ["Ga", 0.1667, 0.3333, 0.217], ["Ga", 0.3333, 0.6667, 0.217], ["Ga", 0.3333, 0.1667, 0.217], ["Ga", 0.5, 0.5, 0.217], ["Ga", 0.6667, 0.8333, 0.217], ["Ga", 0.5, 0.0, 0.217], ["Ga", 0.6667, 0.3333, 0.217], ["Ga", 0.8333, 0.6667, 0.217], ["Ga", 0.8333, 0.1667, 0.217], ["N", 0.1667, 0.6667, 0.2304], ["N", 0.3333, 1.0, 0.2304], ["N", 0.1667, 0.1667, 0.2304], ["N", 0.3333, 0.5, 0.2304], ["N", 0.5, 0.8333, 0.2304], ["N", 0.5, 0.3333, 0.2304], ["N", 0.6667, 0.6667, 0.2304], ["N", 0.8333, 1.0, 0.2304], ["N", 0.6667, 0.1667, 0.2304], ["N", 0.8333, 0.5, 0.2304], ["N", 0.0, 0.8333, 0.2304], ["N", 1.0, 0.3333, 0.2304], ["H", 0.3333, 1.0, 0.2517], ["H", 0.1667, 0.1667, 0.2517], ["H", 0.3333, 0.5, 0.2517], ["H", 0.5, 0.8333, 0.2517], ["H", 0.6667, 0.6667, 0.2517], ["H", 0.6667, 0.1667, 0.2517], ["H", 0.8333, 0.5, 0.2517], ["H", 0.0, 0.8333, 0.2517], ["H", 1.0, 0.3333, 0.2517], ["O", 0.3917, 0.5402, 0.7641], ["O", 0.1613, 0.8506, 0.96], ["O", 0.8983, 0.8314, 0.909], ["O", 0.073, 0.5715, 0.8128], ["O", 0.641, 0.9976, 0.6799], ["O", 0.6888, 0.7019, 0.7668], ["O", 0.7748, 0.4206, 0.8041], ["La", 0.8335, 0.8048, 0.8078], ["Zn", 0.4533, 0.2523, 0.8663], ["O", 0.0357, 0.0379, 0.8388], ["Zn", 0.5029, 0.8262, 0.9444], ["O", 0.1745, 0.3445, 0.9593], ["La", 0.3481, 0.9991, 0.9298], ["O", 0.3201, 0.1542, 0.8942], ["O", 0.4718, 0.8245, 0.7904], ["O", 0.9387, 0.3111, 0.6731], ["La", 0.0782, 0.9182, 0.8735], ["Zn", 0.6598, 0.9968, 0.6404], ["Zn", 0.9937, 0.6585, 0.6419], ["Zn", 0.3842, 0.8794, 0.7633], ["Zn", 0.7996, 0.2601, 0.7891], ["La", 0.6846, 0.6431, 0.8804], ["Zn", 0.62, 0.0294, 0.8837], ["Zn", 0.6616, 0.5638, 0.6923], ["O", 0.0218, 0.8864, 0.7151], ["Zn", 0.4593, 0.2454, 0.7345], ["Zn", 0.846, 0.5074, 0.9466], ["Zn", 0.3052, 0.8224, 0.6435], ["O", 0.598, 0.4808, 0.9188], ["O", 0.4801, 0.0874, 0.7283], ["O", 0.8387, 0.6799, 0.6249], ["Zn", 0.0609, 0.3482, 0.878], ["O", 0.0068, 0.9948, 0.6255], ["O", 0.1547, 0.8296, 0.622], ["Zn", 0.1127, 0.0838, 0.6963], ["Zn", 0.0044, 0.1672, 0.6438], ["La", 0.1549, 0.9852, 0.7591], ["Zn", 0.0968, 0.4099, 0.8152], ["La", 0.8913, 0.0491, 0.9267], ["O", 0.5297, 0.8168, 0.7282], ["O", 0.6668, 0.83, 0.6255], ["O", 0.2604, 0.3903, 0.8216], ["Zn", 0.6901, 0.5019, 0.6406], ["La", 0.1717, 0.4885, 0.6635], ["O", 0.6405, 0.4093, 0.8636], ["Zn", 0.362, 0.6406, 0.733], ["Zn", 0.3121, 0.3705, 0.7095], ["O", 0.2143, 0.8553, 0.8453], ["La", 0.3287, 0.7524, 0.8703], ["O", 0.9859, 0.3076, 0.78], ["O", 0.3377, 0.6776, 0.9614], ["O", 0.3356, 0.1707, 0.6229], ["O", 0.0867, 0.2308, 0.9011], ["Zn", 0.8864, 0.0905, 0.8476], ["Zn", 0.9313, 0.5569, 0.7812], ["La", 0.7958, 0.8755, 0.7299], ["O", 0.6138, 0.1723, 0.909], ["O", 0.9957, 0.7548, 0.7852], ["O", 0.0044, 0.9999, 0.9611], ["O", 0.1878, 0.8119, 0.9013], ["Zn", 0.835, 0.3264, 0.6428], ["O", 0.485, 0.4991, 0.9643], ["O", 0.8076, 0.0969, 0.7315], ["Zn", 0.841, 0.1388, 0.6923], ["Zn", 0.5652, 0.287, 0.8008], ["O", 0.8643, 0.5107, 0.9055], ["Zn", 0.1723, 0.5105, 0.9533], ["O", 0.9539, 0.5076, 0.7441], ["O", 0.4135, 0.6195, 0.6763], ["Zn", 0.3346, 0.9555, 0.7034], ["Zn", 0.415, 0.514, 0.8429], ["O", 0.7987, 0.0133, 0.8111], ["Zn", 0.4809, 0.1423, 0.6415], ["O", 0.5084, 0.4921, 0.6262], ["O", 0.1155, 0.5402, 0.8795], ["Zn", 0.4971, 0.6604, 0.6397], ["Zn", 0.9898, 0.8317, 0.9448], ["La", 0.8881, 0.4908, 0.8485], ["O", 0.6885, 0.3398, 0.9636], ["O", 0.9504, 0.297, 0.844], ["O", 0.7156, 0.752, 0.6829], ["O", 0.5183, 0.4384, 0.7157], ["O", 0.8321, 0.1634, 0.9608], ["O", 0.5139, 0.9745, 0.8482], ["Zn", 0.1512, 0.7721, 0.8087], ["Zn", 0.5325, 0.3588, 0.9535], ["O", 0.0113, 0.5188, 0.9613], ["Zn", 0.9624, 0.1219, 0.7849], ["O", 0.988, 0.4933, 0.6245], ["O", 0.8289, 0.1552, 0.624], ["O", 0.1606, 0.3289, 0.6237], ["O", 0.7841, 0.0139, 0.8815], ["Zn", 0.3295, 0.329, 0.6405], ["O", 0.4897, 0.986, 0.6239], ["O", 0.6576, 0.3144, 0.6271], ["Zn", 0.3868, 0.0146, 0.8264], ["O", 0.2962, 0.9446, 0.79], ["O", 0.3979, 0.1996, 0.8282], ["O", 0.2483, 0.8138, 0.7315], ["O", 0.3327, 0.6715, 0.6248], ["O", 0.9331, 0.9547, 0.7676], ["O", 0.8804, 0.7071, 0.8516], ["Zn", 0.057, 0.6271, 0.9082], ["O", 0.1412, 0.6898, 0.67], ["O", 0.669, 0.8262, 0.9584], ["O", 0.2581, 0.1775, 0.7244], ["O", 0.202, 0.4695, 0.7186], ["O", 0.3578, 0.1888, 0.9587], ["O", 0.3241, 0.005, 0.6662], ["O", 0.8294, 0.6613, 0.9626], ["O", 0.9398, 0.0392, 0.6765], ["La", 0.0151, 0.6726, 0.7103], ["Zn", 0.3118, 0.3604, 0.7802], ["Zn", 0.6154, 0.0333, 0.728], ["Zn", 0.6771, 0.1693, 0.9467], ["La", 0.3089, 0.3447, 0.9194], ["Zn", 0.5667, 0.523, 0.7537], ["O", 0.4161, 0.5311, 0.882], ["O", 0.4726, 0.8699, 0.907], ["Zn", 0.6706, 0.3617, 0.9018], ["Zn", 0.1763, 0.9989, 0.6401], ["Zn", 0.5579, 0.7989, 0.6881], ["Zn", 0.836, 0.8523, 0.6501], ["Zn", 0.0518, 0.4067, 0.7448], ["Zn", 0.5205, 0.6855, 0.7909], ["O", 0.5871, 0.6593, 0.8283], ["O", 0.2252, 0.2827, 0.6741], ["O", 0.1667, 0.1767, 0.7845], ["O", 0.5129, 0.9999, 0.9623], ["Zn", 0.6093, 0.9816, 0.8121], ["O", 0.4835, 0.3382, 0.7706], ["Zn", 0.21, 0.1832, 0.8246], ["O", 0.6093, 0.1388, 0.7919], ["O", 0.8032, 0.5387, 0.6747], ["Zn", 0.6564, 0.6488, 0.949]]}, "structure_after_r2scan": {"lattice_angstrom": [[9.567, 5.524, 0.0], [-9.567, 5.524, 0.0], [0.0, 0.0, 47.874]], "sites_fractional": [["Ga", 0.9968, 0.4967, 0.5859], ["Ga", 0.1635, 0.831, 0.5836], ["Ga", 0.9987, 0.9965, 0.5874], ["Ga", 0.162, 0.3321, 0.5855], ["Ga", 0.3302, 0.6656, 0.587], ["Ga", 0.3311, 0.1654, 0.5847], ["Ga", 0.4985, 0.4981, 0.5872], ["Ga", 0.6648, 0.8305, 0.5865], ["Ga", 0.4958, 0.9954, 0.5847], ["Ga", 0.6635, 0.3283, 0.587], ["Ga", 0.8321, 0.6675, 0.5866], ["Ga", 0.8326, 0.1635, 0.5855], ["N", 0.1641, 0.6631, 0.5723], ["N", 0.3314, 0.9993, 0.5717], ["N", 0.1632, 0.1642, 0.5728], ["N", 0.333, 0.4992, 0.5735], ["N", 0.4986, 0.8298, 0.5725], ["N", 0.5, 0.3331, 0.5732], ["N", 0.6637, 0.6637, 0.5734], ["N", 0.8326, 0.9961, 0.5732], ["N", 0.6648, 0.1644, 0.5728], ["N", 0.8284, 0.4974, 0.5734], ["N", 0.9962, 0.8319, 0.5721], ["N", 0.9962, 0.3311, 0.572], ["Ga", 0.1666, 0.6657, 0.5318], ["Ga", 0.3333, 0.0001, 0.5313], ["Ga", 0.1656, 0.166, 0.532], ["Ga", 0.3337, 0.5003, 0.5324], ["Ga", 0.4999, 0.8325, 0.5319], ["Ga", 0.5006, 0.334, 0.5321], ["Ga", 0.6663, 0.6662, 0.5323], ["Ga", 0.8335, 0.9993, 0.5322], ["Ga", 0.6667, 0.1669, 0.5319], ["Ga", 0.8326, 0.4998, 0.5323], ["Ga", 0.9989, 0.8334, 0.5317], ["Ga", 0.9996, 0.3333, 0.5316], ["N", 0.0, 0.5, 0.5184], ["N", 0.1667, 0.8333, 0.5184], ["N", 0.0, 0.0, 0.5184], ["N", 0.1667, 0.3333, 0.5184], ["N", 0.3333, 0.6667, 0.5184], ["N", 0.3333, 0.1667, 0.5184], ["N", 0.5, 0.5, 0.5184], ["N", 0.6667, 0.8333, 0.5184], ["N", 0.5, 0.0, 0.5184], ["N", 0.6667, 0.3333, 0.5184], ["N", 0.8333, 0.6667, 0.5184], ["N", 0.8333, 0.1667, 0.5184], ["Ga", 0.0, 0.5, 0.4776], ["Ga", 0.1667, 0.8333, 0.4776], ["Ga", 0.0, 0.0, 0.4776], ["Ga", 0.1667, 0.3333, 0.4776], ["Ga", 0.3333, 0.6667, 0.4776], ["Ga", 0.3333, 0.1667, 0.4776], ["Ga", 0.5, 0.5, 0.4776], ["Ga", 0.6667, 0.8333, 0.4776], ["Ga", 0.5, 0.0, 0.4776], ["Ga", 0.6667, 0.3333, 0.4776], ["Ga", 0.8333, 0.6667, 0.4776], ["Ga", 0.8333, 0.1667, 0.4776], ["N", 0.1667, 0.6667, 0.4642], ["N", 0.3333, 1.0, 0.4642], ["N", 0.1667, 0.1667, 0.4642], ["N", 0.3333, 0.5, 0.4642], ["N", 0.5, 0.8333, 0.4642], ["N", 0.5, 0.3333, 0.4642], ["N", 0.6667, 0.6667, 0.4642], ["N", 0.8333, 1.0, 0.4642], ["N", 0.6667, 0.1667, 0.4642], ["N", 0.8333, 0.5, 0.4642], ["N", 0.0, 0.8333, 0.4642], ["N", 1.0, 0.3333, 0.4642], ["Ga", 0.1667, 0.6667, 0.4233], ["Ga", 0.3333, 1.0, 0.4233], ["Ga", 0.1667, 0.1667, 0.4233], ["Ga", 0.3333, 0.5, 0.4233], ["Ga", 0.5, 0.8333, 0.4233], ["Ga", 0.5, 0.3333, 0.4233], ["Ga", 0.6667, 0.6667, 0.4233], ["Ga", 0.8333, 1.0, 0.4233], ["Ga", 0.6667, 0.1667, 0.4233], ["Ga", 0.8333, 0.5, 0.4233], ["Ga", 0.0, 0.8333, 0.4233], ["Ga", 1.0, 0.3333, 0.4233], ["N", 0.0, 0.5, 0.4099], ["N", 0.1667, 0.8333, 0.4099], ["N", 0.0, 0.0, 0.4099], ["N", 0.1667, 0.3333, 0.4099], ["N", 0.3333, 0.6667, 0.4099], ["N", 0.3333, 0.1667, 0.4099], ["N", 0.5, 0.5, 0.4099], ["N", 0.6667, 0.8333, 0.4099], ["N", 0.5, 0.0, 0.4099], ["N", 0.6667, 0.3333, 0.4099], ["N", 0.8333, 0.6667, 0.4099], ["N", 0.8333, 0.1667, 0.4099], ["Ga", 0.0, 0.5, 0.3691], ["Ga", 0.1667, 0.8333, 0.3691], ["Ga", 0.0, 0.0, 0.3691], ["Ga", 0.1667, 0.3333, 0.3691], ["Ga", 0.3333, 0.6667, 0.3691], ["Ga", 0.3333, 0.1667, 0.3691], ["Ga", 0.5, 0.5, 0.3691], ["Ga", 0.6667, 0.8333, 0.3691], ["Ga", 0.5, 0.0, 0.3691], ["Ga", 0.6667, 0.3333, 0.3691], ["Ga", 0.8333, 0.6667, 0.3691], ["Ga", 0.8333, 0.1667, 0.3691], ["N", 0.1667, 0.6667, 0.3557], ["N", 0.3333, 1.0, 0.3557], ["N", 0.1667, 0.1667, 0.3557], ["N", 0.3333, 0.5, 0.3557], ["N", 0.5, 0.8333, 0.3557], ["N", 0.5, 0.3333, 0.3557], ["N", 0.6667, 0.6667, 0.3557], ["N", 0.8333, 1.0, 0.3557], ["N", 0.6667, 0.1667, 0.3557], ["N", 0.8333, 0.5, 0.3557], ["N", 0.0, 0.8333, 0.3557], ["N", 1.0, 0.3333, 0.3557], ["H", 0.3333, 1.0, 0.3344], ["H", 0.1667, 0.1667, 0.3344], ["H", 0.3333, 0.5, 0.3344], ["H", 0.5, 0.8333, 0.3344], ["H", 0.6667, 0.6667, 0.3344], ["H", 0.6667, 0.1667, 0.3344], ["H", 0.8333, 0.5, 0.3344], ["H", 0.0, 0.8333, 0.3344], ["H", 1.0, 0.3333, 0.3344], ["Ga", 0.0033, 0.5035, 0.0009], ["Ga", 0.1669, 0.8354, 0.9981], ["Ga", 0.003, 0.0017, 0.9989], ["Ga", 0.1692, 0.3335, 0.9981], ["Ga", 0.3371, 0.6713, 0.0003], ["Ga", 0.3353, 0.1684, 0.9977], ["Ga", 0.4962, 0.5024, 0.0023], ["Ga", 0.6708, 0.8364, 0.9983], ["Ga", 0.5019, 0.0008, 0.0007], ["Ga", 0.6723, 0.3346, 0.003], ["Ga", 0.8353, 0.6683, 0.0018], ["Ga", 0.8369, 0.1677, 0.9991], ["N", 0.1699, 0.6717, 0.0133], ["N", 0.3346, 0.0024, 0.0125], ["N", 0.1705, 0.169, 0.0122], ["N", 0.3297, 0.5013, 0.0141], ["N", 0.505, 0.8353, 0.0132], ["N", 0.5019, 0.3342, 0.0134], ["N", 0.668, 0.6698, 0.0135], ["N", 0.8355, 0.0008, 0.0128], ["N", 0.6699, 0.1665, 0.0139], ["N", 0.8374, 0.5028, 0.0144], ["N", 0.002, 0.8353, 0.0135], ["N", 0.0027, 0.3345, 0.0127], ["Ga", 0.1674, 0.6681, 0.0539], ["Ga", 0.333, 0.0004, 0.0535], ["Ga", 0.1674, 0.1673, 0.0533], ["Ga", 0.3317, 0.4998, 0.0543], ["Ga", 0.501, 0.8333, 0.054], ["Ga", 0.4993, 0.3326, 0.0542], ["Ga", 0.667, 0.6679, 0.0543], ["Ga", 0.8335, 0.9998, 0.0536], ["Ga", 0.6674, 0.1659, 0.0544], ["Ga", 0.8345, 0.5008, 0.0549], ["Ga", 0.0011, 0.8343, 0.054], ["Ga", 0.0006, 0.3331, 0.0536], ["N", 0.0, 0.5, 0.0676], ["N", 0.1667, 0.8333, 0.0676], ["N", 0.0, 0.0, 0.0676], ["N", 0.1667, 0.3333, 0.0676], ["N", 0.3333, 0.6667, 0.0676], ["N", 0.3333, 0.1667, 0.0676], ["N", 0.5, 0.5, 0.0676], ["N", 0.6667, 0.8333, 0.0676], ["N", 0.5, 0.0, 0.0676], ["N", 0.6667, 0.3333, 0.0676], ["N", 0.8333, 0.6667, 0.0676], ["N", 0.8333, 0.1667, 0.0676], ["Ga", 0.0, 0.5, 0.1085], ["Ga", 0.1667, 0.8333, 0.1085], ["Ga", 0.0, 0.0, 0.1085], ["Ga", 0.1667, 0.3333, 0.1085], ["Ga", 0.3333, 0.6667, 0.1085], ["Ga", 0.3333, 0.1667, 0.1085], ["Ga", 0.5, 0.5, 0.1085], ["Ga", 0.6667, 0.8333, 0.1085], ["Ga", 0.5, 0.0, 0.1085], ["Ga", 0.6667, 0.3333, 0.1085], ["Ga", 0.8333, 0.6667, 0.1085], ["Ga", 0.8333, 0.1667, 0.1085], ["N", 0.1667, 0.6667, 0.1219], ["N", 0.3333, 1.0, 0.1219], ["N", 0.1667, 0.1667, 0.1219], ["N", 0.3333, 0.5, 0.1219], ["N", 0.5, 0.8333, 0.1219], ["N", 0.5, 0.3333, 0.1219], ["N", 0.6667, 0.6667, 0.1219], ["N", 0.8333, 1.0, 0.1219], ["N", 0.6667, 0.1667, 0.1219], ["N", 0.8333, 0.5, 0.1219], ["N", 0.0, 0.8333, 0.1219], ["N", 1.0, 0.3333, 0.1219], ["Ga", 0.1667, 0.6667, 0.1627], ["Ga", 0.3333, 1.0, 0.1627], ["Ga", 0.1667, 0.1667, 0.1627], ["Ga", 0.3333, 0.5, 0.1627], ["Ga", 0.5, 0.8333, 0.1627], ["Ga", 0.5, 0.3333, 0.1627], ["Ga", 0.6667, 0.6667, 0.1627], ["Ga", 0.8333, 1.0, 0.1627], ["Ga", 0.6667, 0.1667, 0.1627], ["Ga", 0.8333, 0.5, 0.1627], ["Ga", 0.0, 0.8333, 0.1627], ["Ga", 1.0, 0.3333, 0.1627], ["N", 0.0, 0.5, 0.1761], ["N", 0.1667, 0.8333, 0.1761], ["N", 0.0, 0.0, 0.1761], ["N", 0.1667, 0.3333, 0.1761], ["N", 0.3333, 0.6667, 0.1761], ["N", 0.3333, 0.1667, 0.1761], ["N", 0.5, 0.5, 0.1761], ["N", 0.6667, 0.8333, 0.1761], ["N", 0.5, 0.0, 0.1761], ["N", 0.6667, 0.3333, 0.1761], ["N", 0.8333, 0.6667, 0.1761], ["N", 0.8333, 0.1667, 0.1761], ["Ga", 0.0, 0.5, 0.217], ["Ga", 0.1667, 0.8333, 0.217], ["Ga", 0.0, 0.0, 0.217], ["Ga", 0.1667, 0.3333, 0.217], ["Ga", 0.3333, 0.6667, 0.217], ["Ga", 0.3333, 0.1667, 0.217], ["Ga", 0.5, 0.5, 0.217], ["Ga", 0.6667, 0.8333, 0.217], ["Ga", 0.5, 0.0, 0.217], ["Ga", 0.6667, 0.3333, 0.217], ["Ga", 0.8333, 0.6667, 0.217], ["Ga", 0.8333, 0.1667, 0.217], ["N", 0.1667, 0.6667, 0.2304], ["N", 0.3333, 1.0, 0.2304], ["N", 0.1667, 0.1667, 0.2304], ["N", 0.3333, 0.5, 0.2304], ["N", 0.5, 0.8333, 0.2304], ["N", 0.5, 0.3333, 0.2304], ["N", 0.6667, 0.6667, 0.2304], ["N", 0.8333, 1.0, 0.2304], ["N", 0.6667, 0.1667, 0.2304], ["N", 0.8333, 0.5, 0.2304], ["N", 0.0, 0.8333, 0.2304], ["N", 1.0, 0.3333, 0.2304], ["H", 0.3333, 1.0, 0.2517], ["H", 0.1667, 0.1667, 0.2517], ["H", 0.3333, 0.5, 0.2517], ["H", 0.5, 0.8333, 0.2517], ["H", 0.6667, 0.6667, 0.2517], ["H", 0.6667, 0.1667, 0.2517], ["H", 0.8333, 0.5, 0.2517], ["H", 0.0, 0.8333, 0.2517], ["H", 1.0, 0.3333, 0.2517], ["O", 0.3691, 0.5267, 0.7641], ["O", 0.1611, 0.852, 0.96], ["O", 0.8929, 0.8275, 0.9091], ["O", 0.059, 0.5604, 0.8116], ["O", 0.6216, 0.0062, 0.6774], ["O", 0.6666, 0.6931, 0.7664], ["O", 0.7591, 0.3984, 0.8044], ["La", 0.8168, 0.7941, 0.8073], ["Zn", 0.4516, 0.2435, 0.865], ["O", 0.0272, 0.0331, 0.8388], ["Zn", 0.5012, 0.8259, 0.9438], ["O", 0.1762, 0.3466, 0.9592], ["La", 0.3457, 0.9985, 0.9291], ["O", 0.3179, 0.1503, 0.8934], ["O", 0.4455, 0.8058, 0.7936], ["O", 0.9233, 0.3126, 0.6746], ["La", 0.0692, 0.9098, 0.8727], ["Zn", 0.6565, 0.9961, 0.6391], ["Zn", 0.9936, 0.6623, 0.6398], ["Zn", 0.3643, 0.845, 0.7614], ["Zn", 0.8016, 0.2546, 0.7907], ["La", 0.6743, 0.6375, 0.8795], ["Zn", 0.6153, 0.031, 0.883], ["Zn", 0.6239, 0.5647, 0.6924], ["O", 0.984, 0.865, 0.7144], ["Zn", 0.4349, 0.2395, 0.732], ["Zn", 0.8469, 0.5062, 0.9461], ["Zn", 0.3026, 0.821, 0.644], ["O", 0.6014, 0.4824, 0.9188], ["O", 0.4725, 0.0944, 0.7262], ["O", 0.8327, 0.6728, 0.6256], ["Zn", 0.0605, 0.3466, 0.8769], ["O", 0.004, 0.9934, 0.627], ["O", 0.1549, 0.8305, 0.6217], ["Zn", 0.0788, 0.0574, 0.6966], ["Zn", 0.0048, 0.1652, 0.6457], ["La", 0.1345, 0.9626, 0.7577], ["Zn", 0.0926, 0.4054, 0.8146], ["La", 0.8867, 0.0458, 0.9262], ["O", 0.493, 0.8081, 0.731], ["O", 0.6612, 0.8269, 0.6258], ["O", 0.2504, 0.3773, 0.8215], ["Zn", 0.6823, 0.4987, 0.6423], ["La", 0.1565, 0.4857, 0.6631], ["O", 0.6367, 0.4044, 0.8636], ["Zn", 0.3451, 0.6158, 0.7298], ["Zn", 0.2706, 0.3407, 0.709], ["O", 0.2054, 0.8466, 0.8439], ["La", 0.328, 0.754, 0.8689], ["O", 0.9847, 0.2993, 0.7798], ["O", 0.337, 0.6777, 0.9614], ["O", 0.3341, 0.1696, 0.6237], ["O", 0.0838, 0.2304, 0.9011], ["Zn", 0.879, 0.0865, 0.8473], ["Zn", 0.9148, 0.5435, 0.7807], ["La", 0.7676, 0.8732, 0.7307], ["O", 0.6089, 0.1697, 0.9092], ["O", 0.9764, 0.7399, 0.7858], ["O", 0.9999, 0.9972, 0.9609], ["O", 0.1841, 0.8103, 0.9008], ["Zn", 0.8284, 0.3216, 0.6422], ["O", 0.4878, 0.4993, 0.9642], ["O", 0.7904, 0.1003, 0.7325], ["Zn", 0.81, 0.1377, 0.6928], ["Zn", 0.554, 0.2717, 0.7974], ["O", 0.8664, 0.4991, 0.9055], ["Zn", 0.1713, 0.5116, 0.9527], ["O", 0.9277, 0.4875, 0.7437], ["O", 0.3908, 0.6317, 0.679], ["Zn", 0.3333, 0.9465, 0.7041], ["Zn", 0.4038, 0.5016, 0.8429], ["O", 0.7895, 0.0118, 0.8107], ["Zn", 0.4779, 0.1366, 0.6428], ["O", 0.4999, 0.493, 0.6277], ["O", 0.1192, 0.54, 0.8781], ["Zn", 0.4938, 0.6635, 0.6437], ["Zn", 0.9886, 0.8294, 0.9444], ["La", 0.88, 0.4841, 0.848], ["O", 0.6887, 0.3386, 0.9637], ["O", 0.9436, 0.2924, 0.8439], ["O", 0.6794, 0.752, 0.6828], ["O", 0.4801, 0.4285, 0.7146], ["O", 0.8287, 0.1584, 0.9607], ["O", 0.5128, 0.9835, 0.8467], ["Zn", 0.1414, 0.7606, 0.8072], ["Zn", 0.534, 0.3591, 0.9531], ["O", 0.0094, 0.5153, 0.962], ["Zn", 0.9581, 0.1132, 0.7849], ["O", 0.983, 0.4906, 0.6242], ["O", 0.8299, 0.155, 0.6241], ["O", 0.1555, 0.3312, 0.6236], ["O", 0.777, 0.0111, 0.8814], ["Zn", 0.3198, 0.3249, 0.6405], ["O", 0.4867, 0.986, 0.6231], ["O", 0.6533, 0.3135, 0.6276], ["Zn", 0.3718, 0.0016, 0.8242], ["O", 0.2856, 0.93, 0.7877], ["O", 0.3955, 0.1912, 0.8267], ["O", 0.2206, 0.8071, 0.7311], ["O", 0.3304, 0.6721, 0.6256], ["O", 0.9148, 0.9428, 0.767], ["O", 0.8709, 0.7013, 0.8511], ["Zn", 0.0573, 0.6232, 0.9067], ["O", 0.1204, 0.6804, 0.67], ["O", 0.6663, 0.8243, 0.9583], ["O", 0.2278, 0.1559, 0.7236], ["O", 0.1762, 0.449, 0.7172], ["O", 0.3588, 0.1886, 0.9585], ["O", 0.3196, 0.9935, 0.6663], ["O", 0.8295, 0.6595, 0.9627], ["O", 0.9125, 0.0325, 0.6775], ["La", 0.9841, 0.6534, 0.7093], ["Zn", 0.2946, 0.3458, 0.7793], ["Zn", 0.6191, 0.085, 0.7434], ["Zn", 0.675, 0.1675, 0.9465], ["La", 0.3056, 0.3402, 0.9188], ["Zn", 0.5445, 0.5143, 0.7525], ["O", 0.4131, 0.5262, 0.882], ["O", 0.469, 0.8678, 0.9062], ["Zn", 0.6687, 0.3596, 0.9016], ["Zn", 0.1747, 0.9975, 0.641], ["Zn", 0.5271, 0.8188, 0.6905], ["Zn", 0.8206, 0.856, 0.6527], ["Zn", 0.0235, 0.3848, 0.7429], ["Zn", 0.499, 0.6701, 0.7909], ["O", 0.5766, 0.6505, 0.8282], ["O", 0.1981, 0.2591, 0.6722], ["O", 0.158, 0.1593, 0.7842], ["O", 0.51, 0.9984, 0.9621], ["Zn", 0.5976, 0.9711, 0.8105], ["O", 0.4707, 0.3303, 0.7691], ["Zn", 0.2046, 0.1709, 0.8238], ["O", 0.6101, 0.1259, 0.7841], ["O", 0.7697, 0.5356, 0.6786], ["Zn", 0.6578, 0.649, 0.9481]]}, "definitions": "The barrier for holes is the channel's valence edge less the insulator's, and that for electrons is the insulator's conduction edge less the channel's. By our own rule, the glass's valence edge passes over one filled level for every 20 anions, which in oxides usually puts it 0.2 to 0.7 eV under the highest, and with nitrogen can put it further. Its conduction edge passes over up to as many empty levels that are spread over fewer than ten atoms.", "run_times": ["r²SCAN and HSE06 on the channel's crystal (4 atoms): 11 s on 16 vCPUs (Intel Xeon).", "melt, quench and vibrations of the glass with PET-MAD, 6 runs (126 atoms): 1,980 to 3,028 s each on 4 vCPUs (AMD EPYC).", "r²SCAN relaxation of the glass in the DFT code, 6 runs (126 atoms): 146 to 790 s each on 16 vCPUs (AMD EPYC).", "levels of the glass in the DFT code, once with HSE06 and twice with dielectric-dependent PBE0, 6 runs (126 atoms): 514 to 876 s each on 16 vCPUs (AMD EPYC).", "melt and quench of the insulator on the channel with PET-MAD, 10 runs (303 atoms): 1,223 to 1,751 s each on 16 vCPUs (AMD EPYC).", "r²SCAN relaxation of the stack in the DFT code, 10 runs (393 atoms): 594 to 1,675 s each on 16 vCPUs (Intel Xeon)."]}